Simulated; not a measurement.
{"material": "amorphous Al₅₇Si₂₀B₁₆Sr₇ oxide", "family": "silicate glasses and oxynitrides", "design": {"base": "Al", "second": "B", "second_percent": 16, "third": "Si", "third_percent": 20, "fourth": "Sr", "fourth_percent": 7, "nitrogen": 0}, "nominal_atomic_percent": {"Al": 22.22, "B": 6.24, "O": 61.01, "Si": 7.8, "Sr": 2.73}, "method": "One cell of this glass, which learned potentials quenched from the melt and DFT then relaxed. One cell's values scatter about the glass's. Springs kept the hot anions from pairing. So fast a quench leaves more disorder than a real glass has, and the composition may really crystallise or unmix. VASP then calculated the cells in r²SCAN+rVV10 at one k-point, without spin. A learned potential proposes how the ions follow a strain or a field, and directions in which it slides are pinned. That can leave one cell's modulus a fifth too high. The moduli are Voigt's averages, an upper bound. Neighbours are counted within 1.32 times the cation's usual distance to its three nearest anions, and their means are over the cations. The mean bond length averages each kind of bond's median. The formation energy is from the elements' crystals and molecules, with no correction. The electrons' responses are plain r²SCAN's. The spectrum is of independent electrons on a finer mesh, with the empty bands raised by HSE06's shift. Tauc's line is fitted where α is 30,000 to 200,000 per cm, and no gap is given where it ends well below the cells' lowest transitions. The index is at 633 nm, from ε∞ in a finite field, with that spectrum's dispersion.", "check_against_measurements": {"summary": "Against measurements on dense films and bulk glasses of oxides and oxynitrides, this method's mean error, and its root-mean-square error in a change, were: density 1% low and 5% (45 cases); Young's modulus 18% low and 21% (29 cases); index 1% high and 3% (34 cases); dielectric constant κ 3% low and 37% (76 cases); Tauc gap 13% low and 23% (31 cases, and 1 with no value). Over amorphous materials of all sorts, they were 1% high and 2% for 50 bond lengths, and 1% high and 13% for 53 coordination numbers. No formation energy or thermal conductivity was compared.", "properties": {"density": {"bar": "met", "least_change_taken_as_resolved": "12%"}, "Young's modulus": {"bar": "missed, with an error in a change of 21% (23% among films), against a bar of 11% and 64% for predicting no change", "least_change_taken_as_resolved": "26%"}, "refractive index": {"bar": "missed, with an error in a change of 4.1% among films, against a bar of 3.5% and 19% for predicting no change", "least_change_taken_as_resolved": "7%"}, "dielectric constant κ": {"bar": "missed, with an error in a change of 37% (45% among films), against a bar of 15% and 90% for predicting no change", "least_change_taken_as_resolved": "45%"}, "Tauc gap": {"bar": "missed, with an error in a change of 23%, against a bar of 9% and 39% for predicting no change", "least_change_taken_as_resolved": "26%"}, "mean bond length": {"bar": "missed, with an error in a change of 2.7% among films, against a bar of 2% and 22% for predicting no change", "least_change_taken_as_resolved": "4%"}, "mean coordination number": {"bar": "missed, with an error in a change of 13% (15% among films), against a bar of 10% and 69% for predicting no change", "least_change_taken_as_resolved": "17%"}}}, "atoms_in_the_cell": {"Al": 22, "B": 6, "O": 60, "Si": 8, "Sr": 2}, "density_g_per_cm3": 2.721, "youngs_modulus_gpa": 89.108, "mean_coordination": 4.211, "mean_bond_length_angstrom": 1.769, "formation_energy_ev_per_atom": -3.049, "bulk_modulus_gpa": 66.581, "shear_modulus_gpa": 34.891, "failures": [], "structure_from_the_learned_potential": {"cubic_cell_side_angstrom": 10.732, "positions_angstrom": {"Al": [[10.177, 1.117, 3.781], [7.377, 6.651, 5.374], [8.922, 2.837, 9.897], [5.519, 2.991, 7.142], [8.551, 1.483, 7.259], [5.182, 9.649, 9.323], [6.97, 4.948, 9.264], [7.769, 6.862, 1.737], [5.465, 1.798, 9.837], [3.695, 4.129, 9.708], [4.218, 0.107, 1.429], [4.284, 6.656, 10.122], [8.011, 0.002, 10.043], [1.154, 1.977, 8.149], [9.215, 4.924, 0.695], [6.054, 3.881, 1.064], [6.591, 10.567, 6.634], [8.931, 7.513, 9.59], [1.142, 6.295, 10.451], [9.555, 9.453, 5.869], [6.158, 7.6, 7.862], [1.407, 5.595, 5.596]], "B": [[5.001, 0.138, 4.397], [4.021, 4.212, 4.875], [5.37, 8.232, 1.068], [8.65, 7.639, 3.775], [0.815, 3.669, 9.855], [7.913, 4.298, 6.651]], "O": [[6.282, 9.351, 7.814], [7.466, 6.777, 8.801], [10.409, 1.811, 7.021], [8.673, 4.555, 9.646], [4.971, 0.047, 3.041], [7.188, 5.247, 1.142], [0.02, 7.108, 9.21], [2.916, 4.819, 5.302], [9.993, 10.272, 4.444], [10.664, 2.738, 9.415], [4.895, 9.438, 0.514], [0.333, 4.414, 6.408], [8.301, 5.378, 6.021], [9.035, 3.036, 0.94], [6.322, 0.253, 9.676], [4.958, 3.661, 5.691], [4.869, 7.883, 9.068], [2.758, 5.837, 9.902], [1.461, 6.779, 6.867], [2.259, 2.028, 6.724], [2.066, 3.376, 9.352], [8.147, 0.621, 0.952], [6.585, 1.549, 7.103], [6.057, 10.236, 5.019], [0.376, 4.714, 10.595], [8.38, 10.598, 6.567], [1.923, 8.651, 8.653], [0.83, 6.313, 4.07], [8.62, 8.051, 5.103], [9.091, 8.181, 2.65], [3.853, 10.525, 8.702], [8.992, 6.746, 0.42], [6.878, 4.188, 7.574], [2.533, 10.506, 1.824], [2.66, 2.354, 2.338], [10.009, 5.231, 2.246], [1.816, 0.763, 4.289], [2.319, 10.19, 6.565], [1.007, 7.025, 1.32], [6.016, 7.041, 6.264], [4.275, 4.12, 3.474], [4.168, 0.847, 5.228], [6.627, 2.627, 2.091], [4.2, 4.053, 0.874], [8.63, 3.128, 6.389], [10.578, 2.643, 4.49], [0.317, 0.927, 2.249], [6.638, 3.16, 10.2], [5.197, 5.264, 9.52], [4.467, 1.454, 0.433], [1.325, 0.432, 8.898], [8.577, 1.366, 9.024], [6.649, 8.223, 1.528], [4.573, 2.852, 8.655], [8.544, 1.508, 3.278], [10.353, 8.699, 7.188], [7.668, 6.636, 3.597], [1.985, 4.839, 2.176], [4.609, 7.131, 1.012], [8.845, 9.226, 9.95]], "Si": [[0.778, 7.802, 7.84], [8.084, 2.025, 1.839], [0.736, 5.855, 2.537], [10.337, 3.1, 5.965], [2.375, 10.161, 8.218], [3.246, 3.862, 2.263], [1.877, 0.991, 2.662], [2.608, 0.826, 5.72]], "Sr": [[0.132, 9.359, 1.169], [7.454, 10.077, 3.047]]}}, "structure_relaxed_by_dft": {"cubic_cell_side_angstrom": 10.719, "positions_angstrom": {"Al": [[10.182, 1.115, 3.779], [7.371, 6.646, 5.366], [8.886, 2.832, 9.883], [5.516, 2.979, 7.131], [8.544, 1.477, 7.244], [5.182, 9.632, 9.312], [6.961, 4.945, 9.244], [7.761, 6.844, 1.739], [5.463, 1.795, 9.825], [3.69, 4.116, 9.688], [4.217, 0.113, 1.426], [4.275, 6.639, 10.11], [8.005, 10.718, 10.028], [1.15, 1.987, 8.141], [9.213, 4.919, 0.691], [6.047, 3.872, 1.067], [6.587, 10.547, 6.629], [8.918, 7.499, 9.574], [1.14, 6.292, 10.44], [9.55, 9.442, 5.859], [6.139, 7.582, 7.844], [1.408, 5.593, 5.596]], "B": [[4.992, 0.139, 4.393], [4.023, 4.216, 4.874], [5.357, 8.219, 1.072], [8.651, 7.626, 3.771], [0.802, 3.669, 9.843], [7.908, 4.298, 6.644]], "O": [[6.293, 9.329, 7.807], [7.451, 6.765, 8.785], [10.402, 1.796, 7.005], [8.66, 4.554, 9.632], [4.965, 0.059, 3.034], [7.177, 5.236, 1.149], [0.015, 7.092, 9.2], [2.92, 4.824, 5.31], [10.005, 10.248, 4.43], [10.635, 2.744, 9.392], [4.893, 9.431, 0.51], [0.343, 4.41, 6.416], [8.305, 5.384, 6.026], [9.032, 3.034, 0.94], [6.316, 0.253, 9.664], [4.969, 3.664, 5.682], [4.868, 7.868, 9.062], [2.749, 5.825, 9.89], [1.467, 6.777, 6.864], [2.255, 2.034, 6.715], [2.058, 3.374, 9.339], [8.146, 0.617, 0.952], [6.581, 1.542, 7.085], [6.049, 10.219, 5.014], [0.366, 4.715, 10.59], [8.373, 10.584, 6.546], [1.912, 8.645, 8.66], [0.83, 6.311, 4.077], [8.607, 8.05, 5.1], [9.085, 8.168, 2.641], [3.86, 10.5, 8.662], [8.974, 6.736, 0.415], [6.87, 4.178, 7.567], [2.531, 10.489, 1.814], [2.654, 2.361, 2.327], [9.991, 5.231, 2.25], [1.803, 0.775, 4.273], [2.278, 10.179, 6.555], [0.999, 7.023, 1.324], [5.997, 7.021, 6.246], [4.268, 4.122, 3.469], [4.154, 0.834, 5.232], [6.626, 2.622, 2.096], [4.2, 4.051, 0.869], [8.628, 3.125, 6.385], [10.57, 2.649, 4.482], [0.312, 0.941, 2.231], [6.643, 3.148, 10.189], [5.193, 5.251, 9.51], [4.455, 1.457, 0.424], [1.334, 0.445, 8.901], [8.566, 1.359, 9.008], [6.636, 8.204, 1.542], [4.572, 2.841, 8.643], [8.544, 1.497, 3.285], [10.332, 8.688, 7.189], [7.663, 6.62, 3.595], [1.981, 4.842, 2.172], [4.585, 7.122, 1.012], [8.832, 9.209, 9.934]], "Si": [[0.773, 7.791, 7.839], [8.085, 2.021, 1.845], [0.733, 5.857, 2.541], [10.33, 3.098, 5.962], [2.368, 10.151, 8.209], [3.242, 3.866, 2.252], [1.875, 0.996, 2.643], [2.591, 0.827, 5.709]], "Sr": [[0.12, 9.356, 1.179], [7.435, 10.058, 3.043]]}}, "run_times": ["melt and quench on the learned potential PET-MAD-S 1.6 (with VASP's single points, to correct its pressure), 6 runs (97 to 103 atoms): 5,912 to 9,178 s each on 4 vCPUs (AMD EPYC).", "r²SCAN+rVV10 relaxation in VASP, 6 runs (97 to 103 atoms): 288 to 457 s each on 16 vCPUs (AMD EPYC).", "r²SCAN response to a field in VASP, 4 runs (97 to 103 atoms): 968 to 1,192 s each on 16 vCPUs (AMD EPYC).", "r²SCAN+rVV10 force constants in VASP, 4 runs (97 to 103 atoms): 389 to 598 s each on 16 vCPUs (AMD EPYC, Intel Xeon).", "r²SCAN+rVV10 elastic constants in VASP, 6 runs (97 to 103 atoms): 592 to 907 s each on 16 vCPUs (AMD EPYC, Intel Xeon).", "HSE06 levels in VASP, 4 runs (97 to 103 atoms): 109 to 136 s each on 16 vCPUs (AMD EPYC).", "r²SCAN optical spectrum in VASP, 4 runs (97 to 103 atoms): 486 to 820 s each on 16 vCPUs (AMD EPYC)."]}